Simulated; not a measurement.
{"formula": "C8H6F3N5O2", "space_group": "P-1", "property": "orbital make-up of the electronic states", "method": {"name": "r²SCAN+rVV10, with Löwdin's projections of the states", "program": "our DFT code", "known_error": "In our tests on 61 crystals, our DFT code and VASP agreed within 0.05 eV on a centre and 1 point on a share nine times in ten, but another choice of orbitals often changes a share by 10 to 60% of itself, and typically moves a centre by 0.1 eV, or by 0.3 for an early metal's d and 0.7 for a metal's p."}, "notes": ["Our DFT code projects the states on free atoms' orbitals, made orthogonal by Löwdin's method, and our own script averages over energy, so counts and shares are approximate.", "A shell's centre is the mean energy of the middle 80% of its filled states, over all its element's atoms, and its marks are the means around their 10% and 90% points. Its count includes its share of the bonds, so a formally empty shell has one too.", "Energies are from the valence-band top, and states are counted down to −12 eV. A shell may have gaps between its marks, so its centre is a mean and needn't be a level. Weight in a distant band can pull a mark far out, and the centre too.", "The shares of the highest filled and the lowest empty state are means over any states that are degenerate with them. Those within 0.3 eV can differ, since a flatter band nearby can outweigh that state.", "The rest of the states lies in shells that aren't named, such as most elements' outer s, or in no orbital, as between the atoms.", "The remaining notes are on the crystal's structure and ground state.", "In a crystal of molecules, the gap in r²SCAN+rVV10 was typically 35 to 45% narrower than by G₀W₀ in our tests."], "caution": "Some of these results are doubtful; see the notes after them.", "structure": {"cell": {"a": 4.588, "b": 9.172, "c": 11.75, "alpha": 92.4, "beta": 100.97, "gamma": 93.25}, "sites": [["C", "2i", 0.0133, 0.3325, 0.1576], ["C", "2i", 0.09, 0.1897, 0.3249], ["C", "2i", 0.1811, 0.3045, 0.2649], ["C", "2i", 0.2421, 0.7567, 0.8889], ["C", "2i", 0.3539, 0.6921, 0.4097], ["C", "2i", 0.3233, 0.8707, 0.8249], ["C", "2i", 0.4426, 0.8333, 0.3531], ["C", "2i", 0.4263, 0.7293, 0.9998], ["H", "2i", 0.079, 0.4238, 0.1101], ["H", "2i", 0.0306, 0.2261, 0.8013], ["H", "2i", 0.2019, 0.1608, 0.4099], ["H", "2i", 0.2269, 0.9787, 0.6716], ["H", "2i", 0.379, 0.3726, 0.3024], ["H", "2i", 0.5189, 0.9444, 0.8529], ["O", "2i", 0.2728, 0.8696, 0.2644], ["O", "2i", 0.3171, 0.1034, 0.5955], ["N", "2i", 0.1582, 0.8927, 0.7214], ["N", "2i", 0.2294, 0.2616, 0.8589], ["N", "2i", 0.3185, 0.1944, 0.955], ["N", "2i", 0.3668, 0.6207, 0.0678], ["N", "2i", 0.4118, 0.3719, 0.8428], ["F", "2i", 0.1203, 0.6153, 0.3446], ["F", "2i", 0.2814, 0.7254, 0.5136], ["F", "2i", 0.419, 0.3951, 0.5706]], "relaxed_in": "r²SCAN+rVV10", "starting_structure": "a measured one from the Crystallography Open Database"}, "values": {"filled_shells": {"C 2p": {"electrons_per_atom": 2.4, "centre_eV": -5.19, "lower_mark_eV": -10.2, "upper_mark_eV": -1.0}, "H 1s": {"electrons_per_atom": 0.6, "centre_eV": -6.27, "lower_mark_eV": -10.6, "upper_mark_eV": -3.2}, "O 2p": {"electrons_per_atom": 4.7, "centre_eV": -2.45, "lower_mark_eV": -6.3, "upper_mark_eV": -0.3}, "N 2p": {"electrons_per_atom": 3.4, "centre_eV": -4.51, "lower_mark_eV": -10.4, "upper_mark_eV": -0.8}, "F 2p": {"electrons_per_atom": 5.1, "centre_eV": -5.19, "lower_mark_eV": -8.7, "upper_mark_eV": -3.5}}, "shares_within_0.3_eV_of_the_valence_band_top_percent": {"C 2p": 50, "N 2p": 29, "O 2p": 17, "F 2p": 1, "the rest": 2}, "shares_within_0.3_eV_of_the_conduction_band_bottom_percent": {"C 2p": 71, "N 2p": 25, "the rest": 4}, "shares_of_the_highest_filled_state_percent": {"C 2p": 65, "N 2p": 29, "O 2p": 4, "F 2p": 1, "the rest": 1}, "shares_of_the_lowest_empty_state_percent": {"C 2p": 70, "N 2p": 26, "the rest": 4}}, "ground_state": {"method": "r²SCAN+rVV10", "program": "our DFT code", "energy_above_hull_meV_per_atom": 286, "magnetic_order": "none"}, "notes_on_the_results": {"notes": ["What a shell has below the lowest energy that is counted, as in the 2s bands of N, O and F, is left out, so its count can be short. That limit may run through a band here, so the marks and centres of C 2p, H 1s and N 2p may depend on it.", "The remaining notes are on the crystal's structure and ground state.", "Its volume ends 10% smaller than in the measured structure from which it began. The calculation leaves out thermal and zero-point expansion."]}, "run_times": {"this_property": ["Our DFT code, r²SCAN+rVV10 single point with density of states (48 atoms, 54 k-points, 390-point k-mesh for the density of states): 84 s on 16 vCPUs (AMD EPYC)."]}}